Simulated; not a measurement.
{"formula": "TiOCl", "space_group": "Pmmn", "property": "the elastic constants, and the bulk, shear and Young's moduli, in a hybrid", "method": {"name": "small strains in a hybrid, starting from the crystal as relaxed in B3LYP", "program": "dft", "run_in": "B3LYP", "as_run": ["The DFT code strained the relaxed crystal in B3LYP. Its stresses aren't corrected for its coarse k-mesh, since we make no such correction for a magnetic insulator."], "by_quantity": ["elastic constant C₁₁, elastic constant C₁₂, elastic constant C₁₃, elastic constant C₃₃, elastic constant C₄₄, elastic constant C₆₆: B3LYP; from a calculation that gave no moduli"], "in_general": "The crystal is strained slightly along each independent direction, in the hybrid that relaxed it and its own magnetic order. Each cell's atoms are relaxed on a coarse k-mesh, and r²SCAN's change of stress on a fine one corrects for that, except in a magnetic or correlated insulator, or where a strain nearly closes r²SCAN's gap. The moduli are Hill's means at 0 K. The DFT code relaxes the crystal and each strained cell's atoms, and gives the stresses. Our own scripts combine them and fit the constants."}, "notes": ["The DFT code strained the relaxed crystal in B3LYP. Its stresses aren't corrected for its coarse k-mesh, since we make no such correction for a magnetic insulator."], "caution": "Some of these results are doubtful; see the notes after them.", "values": {"bulk_modulus_in_GPa": null, "shear_modulus_in_GPa": null, "Young's_modulus_in_GPa": null}, "structure": {"origin_choice": 2, "cell": {"a": 3.46, "b": 3.787, "c": 12.095}, "sites": [["Ti", "2a", 0.25, 0.25, 0.0797], ["O", "2b", 0.25, 0.75, 0.0361], ["Cl", "2b", 0.25, 0.75, 0.7788]], "relaxed_in": "B3LYP", "starting_structure": "a measured one from the Crystallography Open Database"}, "notes_on_the_results": {"notes": ["Elastic constants in GPa (atoms relaxed under strains of about 1%, x along a and y in the plane of a and b, averaged over magnetic domains): C₁₁ = 67.0, C₁₂ = 20.2, C₁₃ = 0.0, C₂₂ = 135, C₂₃ = 0.1, C₃₃ = 0.1, C₄₄ = 0.2, C₅₅ = 0.2, C₆₆ = 35.2.", "No moduli are given, since the strain ε₄ costs too little to tell whether the crystal is mechanically stable."], "on_the_method": {"caveats": ["Its layers, chains or molecules are all but unbound in this functional, so its volume probably depends on where the relaxation stopped."]}}, "run_times": {"this_calculation": ["B3LYP relaxation in a fixed cell for the elastic constants, 9 runs (12 atoms, 30 k-points, spin-polarised): from 20 s (1 step) to 2.4 min (5 steps) on 16 vCPUs, summing to 9.4 min."]}}